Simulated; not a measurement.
{"molecule": "CrO2(OH)(OtBu)", "what": "The cross section and rate for the ionisation of (tert-butoxo)(hydroxo)dioxochromium by electrons, with its polarisability, in the gas", "formula": "C4H10CrO4", "ligands": {"OH": "hydroxo", "OtBu": "tert-butoxo"}, "about": "Each species is calculated as one molecule in vacuum, in its lowest form found. Molecules are chosen to fill series, and some have never been made.", "method": {"structure": "The lowest form found of the neutral, a singlet, from starts that the learned potential OrbMol-v2 proposed. It was relaxed in ωB97X-D3(BJ), in PySCF.", "cross_section": "The binary-encounter-Bethe (BEB) model of Kim and Rudd (Phys. Rev. A 50, 3954), a formula with no fitted constant, on the binding and kinetic energies of Hartree–Fock orbitals from PySCF 2.15.1. Those are in def2-TZVP. The level with the largest share (92%) of the orbital that ωB97X-D3(BJ)'s ion lacks is moved to ωB97M-V's vertical ionisation energy, as is any that lies above that, and the others keep Hartree–Fock's energies, which are often too deep. The rates depend strongly on those levels, so they're rougher than the peak. It's the total over all the ions that a collision gives, but leaves out excitation followed by autoionisation. Orbitals of like energies are listed together. Atoms beyond Ne have that basis uncontracted, and SBKJC core potentials, after Huo and Kim (Chem. Phys. Lett. 319, 576). Ionisation from those cores is left out.", "on_G₀W₀'s_levels": "The same sum, on ωB97X-D3(BJ)'s orbitals in that basis, with their binding energies from PySCF's G₀W₀ (density-fitted, by analytic continuation), and with no level moved. Each estimates a band of the photoelectron spectrum, without spin–orbit coupling, though beyond about 20 eV a real band often breaks up into satellites. Levels that DFT puts deeper than 40 eV only keep DFT's energies, and are marked so. A level's make-up is Löwdin's, in the free atoms' orbitals.", "dipole_and_polarisability": "ωB97M-V without its VV10 term, in PySCF, with all electrons in x2c-TZVPPall and diffuse functions. The polarisability is the electronic part alone, from the dipole in small static fields."}, "checks_against_measurements": ["On 1 measured peak cross section of a transition metal's compound, BEB on Hartree–Fock's levels is off by 0.30 Å² (2.0%), but that is too few to judge. BEB on G₀W₀'s levels is off by 9.7%.", "The rates, and the cross sections away from the peak, aren't checked.", "On 23 measured first photoelectron bands of transition metals' compounds (mostly closed shells), G₀W₀ is off by a mean of 0.25 eV (2.6%) and at most 0.7 eV, which passes the limit of 5% that was set beforehand. Their deeper levels aren't checked.", "On 16 measured polarisabilities (of hydrides, halides, three metallocenes and OsO4), ωB97M-V is off by a mean of 0.31 Å³ (3.6%), which passes the limit of 6% that was set beforehand, as do its trends. It had no case like this one, so this counts as unchecked."], "doubts": ["Some of these results are doubtful; see the notes after them."], "vertical_ionisation_energy_eV": {"ωB97M-V": 10.54, "PBE0-D3(BJ)": 10.31, "r²SCAN-D4": 10.1, "B2GP-PLYP-D3(BJ)": 13.75}, "Hartree–Fock_orbitals_[binding_eV,kinetic_eV,electrons]": [[12.4, 53.3, 2, "moved to the ionisation energy"], [12.6, 50.6, 2], [13.7, 62.5, 2], [13.8, 53.4, 2], [14.2, 43.1, 4], [14.4, 35.5, 2], [14.6, 56.7, 2], [14.8, 41.5, 2], [15.2, 49.8, 2], [15.4, 39.1, 2], [15.9, 49.1, 2], [16.2, 58.1, 4], [17.4, 61.3, 4], [17.7, 53.6, 2], [18.1, 65.6, 2], [18.3, 50.9, 2], [19.5, 60.6, 2], [21.4, 47.5, 2], [25.9, 35.0, 4], [29.4, 42.1, 2], [35.1, 86.9, 4], [36.8, 72.9, 4], [68.9, 85.1, 6], [104.3, 46.9, 2], [306.1, 435.9, 8], [561.0, 794.6, 8]], "BEB_cross_section_Å²": {"12 eV": 0.124, "15 eV": 0.756, "20 eV": 3.94, "30 eV": 9.71, "50 eV": 15.4, "70 eV": 17.3, "100 eV": 17.7, "200 eV": 15.1, "500 eV": 9.4, "1000 eV": 5.84}, "its_peak": {"eV": 92, "Å²": 17.8}, "BEB_rate_coefficient_for_Maxwellian_electrons_m³_per_s": {"kT = 2 eV": {"value": 1.3e-16, "with_the_methods'_highest_and_lowest_ionisation_energies": [7.6e-17, 1.5e-16]}, "kT = 3 eV": {"value": 1.6e-15, "with_the_methods'_highest_and_lowest_ionisation_energies": [1.1e-15, 1.7e-15]}, "kT = 5 eV": {"value": 1.4e-14, "with_the_methods'_highest_and_lowest_ionisation_energies": [1.2e-14, 1.4e-14]}, "kT = 10 eV": {"value": 9.3e-14, "with_the_methods'_highest_and_lowest_ionisation_energies": [8.5e-14, 9.4e-14]}}, "on_G₀W₀'s_levels": {"G₀W₀_levels_[binding_eV,kinetic_eV,electrons,make-up]": [[10.8, 61.2, 2, "71% O 2p, 22% C 2p"], [11.1, 60.4, 2, "61% O 2p, 29% C 2p"], [11.6, 65.2, 2, "88% O 2p"], [12.2, 57.9, 2, "77% O 2p"], [12.7, 52.0, 4, "55% O 2p, 27% C 2p"], [13.0, 42.2, 2, "42% C 2p, 31% O 2p"], [13.5, 46.1, 2, "38% O 2p, 36% C 2p"], [13.6, 31.0, 2, "55% C 2p, 39% H 1s"], [13.7, 55.8, 2, "43% O 2p, 26% C 2p"], [14.0, 46.2, 2, "37% C 2p, 31% O 2p"], [14.1, 65.1, 2, "45% O 2p, 22% Cr 3d"], [14.4, 50.3, 2, "33% C 2p, 33% O 2p"], [14.5, 59.2, 2, "34% O 2p, 29% C 2p"], [14.8, 78.0, 4, "50% O 2p, 30% Cr 3d"], [15.8, 40.6, 2, "47% C 2p, 23% O 2p"], [16.0, 46.3, 2, "42% C 2p, 26% O 2p"], [16.6, 43.0, 2, "48% C 2p"], [17.2, 63.5, 2, "65% O 2p"], [18.9, 49.9, 2, "28% O 2p, 21% C 2s"], [22.9, 35.8, 4, "47% C 2s, 31% H 1s"], [25.3, 44.4, 2, "52% C 2s"], [28.7, 88.5, 4, "84% O 2s"], [30.8, 73.0, 4, "69% O 2s"], [57.8, 83.5, 6, "97% Cr 3p", "DFT's"], [87.8, 45.9, 2, "96% Cr 3s", "DFT's"], [280.2, 435.5, 8, "99% C 1s", "DFT's"], [524.1, 793.8, 8, "100% O 1s", "DFT's"]], "BEB_cross_section_Å²": {"12 eV": 0.163, "15 eV": 1.67, "20 eV": 6.01, "30 eV": 12.6, "50 eV": 18.9, "70 eV": 20.7, "100 eV": 20.9, "200 eV": 17.6, "500 eV": 10.8, "1000 eV": 6.7}, "its_peak": {"eV": 87, "Å²": 21.1}, "BEB_rate_coefficient_for_Maxwellian_electrons_m³_per_s": {"kT = 2 eV": 2.4e-16, "kT = 3 eV": 2.6e-15, "kT = 5 eV": 2.1e-14, "kT = 10 eV": 1.2e-13}, "agreement": "Its first level, at 10.82 eV, is 3% above ωB97M-V's vertical ionisation energy. Its peak is 19% above that on Hartree–Fock's levels, and its rate at kT = 3 eV is 63% above theirs."}, "in_ωB97M-V": {"dipole_moment_D": 2.94, "mean_polarisability_Å³": 14.7}, "atoms_in_ωB97X-D3(BJ)_Å": "Cr 0.000 0.000 0.000; O -1.394 -0.441 -0.494; O 1.084 -1.018 -0.421; O 0.014 0.095 1.754; H -0.851 0.268 2.150; C 1.330 3.651 -1.073; C 1.628 2.163 -0.894; C 2.529 1.924 0.317; C 2.210 1.552 -2.165; O 0.329 1.553 -0.659; H 0.875 4.064 -0.161; H 2.261 4.200 -1.282; H 0.635 3.804 -1.912; H 2.044 2.286 1.236; H 3.481 2.460 0.188; H 2.755 0.853 0.439; H 2.363 0.469 -2.045; H 3.184 2.014 -2.392; H 1.534 1.723 -3.016", "notes_on_the_results": {"doubts": ["The double hybrid lies 3.21 eV outside the other functionals' range for the vertical ionisation energy. Either side may be wrong, as where one determinant describes a species badly.", "In the reference determinant of B2GP-PLYP-D3(BJ), CrO2(OH)(OtBu)⁺ at the neutral's structure is a mixture of spins (⟨S²⟩ is 1.90, against 0.75 for a pure doublet), which makes B2GP-PLYP-D3(BJ) less sure."]}, "run_times": ["ωB97X-D3(BJ) relaxations of a neutral species, with its vibrations, and its single points in four functionals and with spin–orbit coupling, and its ions at that structure, its Hartree–Fock orbitals and its dipole in small fields, in PySCF (19 atoms): 2,255 s on 8 vCPUs (AMD EPYC).", "ωB97X-D3(BJ) single points of a neutral and its cation, with the neutral's Hartree–Fock orbitals and G0W0 levels, in PySCF (19 atoms): 213 s on 8 vCPUs (Intel Xeon)."]}